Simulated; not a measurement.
{"formula": "Rb4TlLa3O8", "space_group": "R-3m", "property": "spin–orbit splittings at the band edges", "method": {"name": "r²SCAN with spin–orbit coupling", "program": "dft", "known_error": "In our tests on 11 semiconductors with no atom heavier than tellurium, r²SCAN's split-off energies were typically 5% under the measured ones (in Carrier and Wei, arXiv:cond-mat/0403409), while its gaps are usually too narrow, and its spin splittings have had only one test against measurement (Sakano et al., arXiv:1205.3005)."}, "notes": ["The bands, and so the gap, were made self-consistent with spin–orbit coupling, with no atom moved.", "The crystal has an inversion, which with time reversal keeps every level twofold, so no band's spins are split.", "The remaining notes are on the crystal's structure and ground state.", "The gap in r²SCAN is typically 20 to 30% too narrow, by our tests."], "structure": {"cell": {"a": 7.343, "c": 19.624}, "sites": [["Rb", "3a", 0, 0, 0], ["Rb", "9e", 0.5, 0, 0], ["Tl", "3b", 0, 0, 0.5], ["La", "9d", 0.5, 0, 0.5], ["O", "6c", 0, 0, 0.2268], ["O", "18h", 0.164, 0.836, 0.5626]], "relaxed_in": "r²SCAN", "starting_structure": "a calculated one from the Alexandria database"}, "values": {"r²SCAN_gap_without_the_coupling_eV": 1.66, "r²SCAN_gap_with_the_coupling_eV": 1.58, "valence_top_at": "Γ", "conduction_bottom_at": "Γ", "valence_spin_splitting_meV": 0, "valence_spin_splitting_coefficient_α_eV_Å": 0, "conduction_spin_splitting_meV": 0, "conduction_spin_splitting_coefficient_α_eV_Å": 0}, "ground_state": {"method": "r²SCAN", "program": "dft", "energy_above_hull_meV_per_atom": 37, "magnetic_order": "none"}, "notes_on_the_results": {"notes": ["Without the coupling, neither edge is a threefold level that lies clear of the other bands, so no split-off energy is given."]}, "run_times": {"this_property": ["r²SCAN+SOC single point with band energies (16 atoms, 3×3×3 k-mesh, with a search for the band edges over many further k-points): 15 s on 16 vCPUs (Intel Xeon)."]}}